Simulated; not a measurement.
{"formula": "BaLa2O4", "space_group": "Fd-3m", "property": "point defect", "of": {"defect": "V on La's site"}, "method": {"name": "HSE06 supercell at one k-point, with the atoms held where r²SCAN left them after a search in PBEsol, and corrected for its size, with a higher spin's energy counted from its closed shell's by a second code", "program": "VASP 6.6.1, with our DFT code for the band gap and the permittivities, our DFT code for the energy of a higher spin against its closed shell, and pydefect 0.10.1 for the correction", "known_error": "Twelve levels of V to Ni in five semiconductors, none an oxide or halide, lay 0.2 eV too near the valence band on average and up to 0.75. None of those checks against measurement had a state whose energy was counted from its closed shell's by a second code, as one is here."}, "notes": ["Only the nearest neighbours are listed, so longer bonds may be left out.", "The remaining notes are on the crystal's structure and ground state.", "The gap in r²SCAN is typically 20 to 30% too narrow, by our tests."], "caution": "Some of these results are doubtful; see the notes after them.", "values": {"host_band_gap_eV": 4.84, "stable_charges": [2, 1, 0, -1, -2, -3], "further_charges_may_be_stable": true, "transition_levels": [{"charges": "+2/+1", "above_valence_band_eV": 2.35, "below_conduction_band_eV": 2.48}, {"charges": "+1/0", "above_valence_band_eV": 3.24, "below_conduction_band_eV": 1.6}, {"charges": "0/-1", "above_valence_band_eV": 3.96, "below_conduction_band_eV": 0.88}, {"charges": "-1/-2", "above_valence_band_eV": 4.75, "below_conduction_band_eV": 0.09}, {"charges": "-2/-3", "above_valence_band_eV": 4.83, "below_conduction_band_eV": 0.01}]}, "structure": {"origin_choice": 2, "cell": {"a": 10.492}, "sites": [["Ba", "8a", 0.125, 0.125, 0.125], ["La", "16d", 0.5, 0.5, 0.5], ["O", "32e", 0.2679, 0.2679, 0.2679]], "relaxed_in": "r²SCAN", "starting_structure": "a calculated one from the Materials Project"}, "ground_state": {"method": "r²SCAN", "program": "our DFT code", "energy_above_hull_meV_per_atom": 22, "magnetic_order": "none"}, "notes_on_the_results": {"notes": ["Charges from +3 to −4 were calculated, in a supercell of 56 atoms whose images lie 10.5 Å apart. There, at one mean-value k-point, away from Γ, VASP relaxed 42 defect structures with PBEsol, and then, with r²SCAN, the best at each charge that the defect held. A relaxation stops, often at its first step in the second functional, once it is predicted to gain under 4 meV more in the first or 8 meV in the second, and that gain is counted. One that runs out of steps may have up to 50 meV left. The size correction (after Kumagai and Oba) uses a static permittivity of 18.3.", "VASP then ran HSE06 on eight of the defect's structures and on the perfect cell, with the atoms held. Those are the states that were stable in r²SCAN or might become so, with any other spin that lay lowest in PBEsol but that neither of the two could hold, and the hybrid hasn't tested any other charge. The valence-band top is the perfect cell's highest level, moved by r²SCAN's step from its k-point to the true top, and the gap of 4.8 eV is HSE06's by our DFT code.", "A charge of +3 isn't counted, since in r²SCAN the last carrier at +3 lies on the host, and is repelled by the defect.", "As the Fermi level rises through the gap, the defect's charge seems to go from +3 to +2, then +1, then 0, then −1, then −2, then −3. (+3/+2) isn't settled, and came out 0.12 eV above the valence-band top and 4.71 eV below the conduction-band bottom. (+2/+1) lies 2.35 eV above the valence-band top and 2.48 eV below the conduction-band bottom. (+1/0) lies 3.24 eV above the valence-band top and 1.60 eV below the conduction-band bottom. (0/−1) lies 3.96 eV above the valence-band top and 0.88 eV below the conduction-band bottom. (−1/−2) lies 4.75 eV above the valence-band top and 0.09 eV below the conduction-band bottom. (−2/−3) lies 4.83 eV above the valence-band top and 0.01 eV below the conduction-band bottom.", "At a charge of +2, it has 4 O at 1.73 Å, where La had 6 O at 2.45 Å (of which 2 O are now 3.76 to 3.80 Å away), and lies 0.6 Å off the site, and 4 O atoms have moved 0.9 to 1.0 Å off their sites. At a charge of +1, with one unpaired electron and 94% of the atoms' spin on one V, it has 4 O at 1.83 Å, where La had 6 O at 2.45 Å (of which 2 O are now 3.68 to 3.71 Å away), and lies 0.6 Å off the site, and 4 O atoms have moved 0.7 to 0.9 Å off their sites. At a charge of +3, with one unpaired electron and 90% of the atoms' spin on two O, it has 5 O at 1.72 to 1.92 Å, where La had 6 O at 2.45 Å (of which 1 O is now 3.91 Å away), and lies 0.4 Å off the site, and one O atom has moved 1.0 Å away from the defect's site. At a charge of 0, with two unpaired electrons and 99% of the atoms' spin on one V, it has 6 O at 2.12 to 2.23 Å, where La had 6 O at 2.45 Å. At a charge of −1, with three unpaired electrons and 96% of the atoms' spin on one V, it has 3 O at 1.93 Å, where La had 6 O at 2.45 Å (of which 3 O are now 3.60 to 3.67 Å away), and lies 0.8 Å off the site, and 3 O atoms have moved 0.6 to 0.7 Å away from the defect's site.", "Where a closed shell's last filled and first empty orbitals lay close in energy and were at least partly localised, our DFT code relaxed it in r²SCAN both without spin and as a triplet. For the charge of −2, where they lay 0.40 eV apart, the triplet was then relaxed in VASP too, and there it lies 0.93 eV lower than the closed shell, and so takes its place. Our DFT code then ran HSE06 on both spins, each held at its own structure in r²SCAN. The higher spin's energy is VASP's for the closed shell plus our DFT code's difference, and its atoms' spins are our DFT code's, by Hirshfeld's partition. In HSE06 the triplet at −2 is 1.37 eV lower than the closed shell, and takes its place. No state with opposed spins and no net moment was sought.", "At a charge of 0 and −3 at least one starting structure didn't settle, or rearranged the whole cell, and is left out. Where V has a partly filled d or f shell, its levels are less sure, since its structures and spins come from semilocal functionals, and a hybrid too can misplace such a shell. Much of the conduction-band bottom lies on La, whose 4f levels r²SCAN misplaces, so the defect's levels are less sure than usual. That near the valence-band top, and at so high a charge, (+3/+2) may not lie in the gap at all, given the error of the correction for the cell's size. That near the conduction-band bottom, and at so high a charge, (−1/−2) and (−2/−3) may not lie in the gap at all, given the error of the correction for the cell's size.", "The charge −2 is stable by only 0.04 eV, which is within this method's error, so it may not be stable at all. HSE06 often makes so wide a gap too narrow, by a few tenths of an eV or, in the widest, by over 2 eV, so levels may lie further from one edge or both than is given, and one just inside the true gap may be missed.", "The remaining notes are on the crystal's structure and ground state.", "The crystal lies 22 meV per atom above another structure of this formula, one from the Materials Project in space group Pnma."]}, "run_times": {"this_property": ["Our DFT code, r²SCAN single point (14 atoms, 3×3×3 k-mesh): 4 s on 4 vCPUs (Intel Xeon 6975P-C).", "Our DFT code, HSE06 single point with band energies (14 atoms, 16 k-points, bands at 1 k-point): 26 s on 16 vCPUs (AMD EPYC).", "Our DFT code, r²SCAN single point with band energies (14 atoms, 4×4×4 k-mesh, bands at 4 k-points): 9 s on 4 vCPUs (AMD EPYC).", "Our DFT code, r²SCAN DFPT Γ-point phonons, permittivity and Born charges with their ground state (14 atoms, 3×3×3 k-mesh, further k-points of its own for the field's response): 16 s on 16 vCPUs (AMD EPYC).", "pydefect, finite-size charge corrections, 54 runs: 2 to 10 s each on 4 vCPUs, summing to 3.0 min.", "Our DFT code, r²SCAN relaxation of a supercell's atoms, to compare its spins, 2 runs (56 atoms, 1 k-point): 2.1 min (4 steps) and 19 min (spin-polarised, 9 steps) on 4 vCPUs (Intel Xeon).", "Our DFT code, HSE06 single point of a supercell, to compare its spins, 2 runs (56 atoms, 1 k-point): 2.0 min and 14 min (spin-polarised) on 4 vCPUs (Intel Xeon).", "Its runs, timed or not, include those on the perfect crystal, and the semilocal search for the defect's structures."]}}